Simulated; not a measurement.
{"formula": "LiCu2Si", "space_group": "Fm-3m", "property": "surface energy and work function", "of": {"face": "(1 0 0)", "terminations": ["2 Cu, with LiSi at 1.42 Å beneath it as cut", "LiSi, with 2 Cu at 1.42 Å beneath it as cut"]}, "method": {"name": "r²SCAN on a slab", "program": "dft", "known_error": "In our r²SCAN tests, work functions were 0.2 eV too low on average and up to 0.7 (37 faces of 16 crystals), and five elements' mean surface energies within 21% of measurement; compounds' are untested."}, "notes": ["The surface stress is rough: in our test on one face of a metal, it went from 0.8 to 1.9 N/m with the mesh and the thickness.", "The cut breaks 24.6 Cu–Si (2.47 Å), 24.6 Li–Cu (2.47 Å), 12.3 Cu–Cu (2.85 Å) and 12.3 Li–Si (2.85 Å) bonds per nm², for the two new faces together.", "The slab's two sides differ, so its energy and stress are their means, and any pair of numbers is in the order of the terminations.", "The slab is bare and stoichiometric. A learned potential (PET-OMat) chose its cut and starting positions, from which r²SCAN relaxed it, with its middle held. A reconstruction may have been missed, and no other thickness was tried."], "caution": "The crystal's structure or ground state is in some doubt; see the notes after the results.", "structure": {"cell": {"a": 5.701}, "sites": [["Li", "4a", 0, 0, 0], ["Cu", "8c", 0.25, 0.25, 0.25], ["Si", "4b", 0.5, 0.5, 0.5]], "relaxed_in": "r²SCAN", "starting_structure": "a measured one from the Crystallography Open Database", "slab": {"atoms": 20, "thickness_A": 14.3, "surface_cell": {"a": 4.03, "b": 4.03, "gamma": 90.0}}}, "values": {"mean_surface_energy_J_per_m2": 1.45, "work_function_eV": [4.28, 3.63], "mean_tensile_surface_stress_averaged_over_directions_N_per_m": 1.5, "outer_atoms_move_out_from_slab_middle_A": [{"Cu": -0.11}, {"Li": 0.39, "Si": -0.13}]}, "ground_state": {"method": "r²SCAN", "program": "dft", "energy_above_hull_meV_per_atom": 10, "magnetic_order": "none"}, "notes_on_the_results": {"notes": ["Another cut of this face gives 1.48 J/m².", "The remaining notes are on the crystal's structure and ground state.", "Learned potentials relaxed some other structures of this formula and put them higher, and DFT didn't calculate them, so one may still be lower."]}, "run_times": {"this_property": ["The learned potential PET-OMat, first guess at the structure, which DFT may not use (4 atoms): 11 s on 4 vCPUs (AMD EPYC).", "The learned potential PET-OMat, screening and relaxations of candidate slabs, 3 runs (at most 112 atoms): from 28 s (1 face) to 1.9 min (7 faces) on 16 vCPUs (AMD EPYC), summing to 3.1 min.", "r²SCAN relaxation in a fixed cell, 5 runs (cell with vacuum): from 13 s (20 atoms, 81 k-points, 5 steps) to 1.8 min (40 atoms, 54 k-points, 8 steps) on 16 vCPUs, summing to 3.4 min.", "r²SCAN single point, 6 runs: from 29 s (4 atoms, 3,920 k-points) to 4.2 min (40 atoms, 112 k-points, cell with vacuum) on 4 vCPUs (Intel Xeon), summing to 10 min.", "r²SCAN single point, 4 runs: from 17 s (20 atoms, 196 k-points, cell with vacuum) to 52 s (40 atoms, 98 k-points, cell with vacuum) on 16 vCPUs (Intel Xeon), summing to 2.0 min.", "Together these used 3.0 vCPU-hours.", "These runs were for 5 cuts of its faces together."]}}